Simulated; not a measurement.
{"series": "on several surfaces: a surface X displaces CO from CoCp(CO)₂", "what_changes": "the surface", "about": "These values are gathered from the members' own records, and the series may have further members that aren't given here. A pair of members is compared in the methods that have both. The methods disagree on it if two put it in opposite orders, each by more than any stated margin, and it's otherwise too close to tell if one is within that margin. Signs are counted likewise. A percentage is null where the mean size is within the margin. Agreement between methods doesn't show that they're right.", "quantities": [{"quantity": "the barrier from the lowest earlier minimum on the surface to the saddle, in eV", "methods_and_checks": [{"for": ["hydroxylated monoclinic HfO₂(-111), with 2.3 terminal OH and 2.3 bridging OH per nm²", "hydroxylated α-Al₂O₃(0001), with 15.3 bridging OH per nm²"], "about": "Plane-wave PAW DFT on slabs in the DFT code, with no zero-point terms. A learned potential proposed the structures, r²SCAN+rVV10 converged them, and any other method is a single point on those. This sort of step hasn't been checked against measurements. Where 17 of our saddles' energies from the gas were set against experiments, mostly for small molecules on silicon and metals, r²SCAN+rVV10 was off by 0.38 eV on average (70% of their mean size), and too low in 16. On the same structures the error was 0.30 eV (55%) in rev-vdW-DF2, 0.28 eV (51%) in RPBE. RPBE has no dispersion term, so can put a state that dispersion binds, as it does a large adsorbed molecule, far too high. The methods' agreement is therefore also counted without it."}, {"for": ["α-cristobalite SiO₂(101) with 4.9 single silanols per nm²", "β-Si₃N₄(0001) with 6.0 NH₂ and 6.0 NH per nm²"], "about": "Plane-wave PAW DFT on slabs in the DFT code, with no zero-point terms. A learned potential proposed the structures, r²SCAN+rVV10 converged them, and any other method is a single point on those. This sort of step hasn't been checked against measurements. Where 17 of our saddles' energies from the gas were set against experiments, mostly for small molecules on silicon and metals, r²SCAN+rVV10 was off by 0.38 eV on average (70% of their mean size), and too low in 16. On the same structures the error was 0.30 eV (55%) in rev-vdW-DF2, 0.28 eV (51%) in RPBE. RPBE has no dispersion term, so can put a state that dispersion binds, as it does a large adsorbed molecule, far too high. The methods' agreement is therefore also counted without it. A value “on a cluster” is a hybrid's on the slab, corrected to the named method on a cluster that is cut from it, and so isn't independent of that hybrid's."}], "members": [{"member": "hydroxylated monoclinic HfO₂(-111), with 2.3 terminal OH and 2.3 bridging OH per nm²", "note": "Its own record lists a doubt. It counts from the gas bound at another site. The program warned of one of its states in RPBE.", "r²SCAN+rVV10": 1.39, "HSE06-D3(BJ)": 1.29, "rev-vdW-DF2": 1.52, "RPBE": 1.38}, {"member": "hydroxylated α-Al₂O₃(0001), with 15.3 bridging OH per nm²", "note": "Its own record lists a doubt.", "r²SCAN+rVV10": 1.83, "HSE06-D3(BJ)": 1.47, "rev-vdW-DF2": 1.9, "RPBE": 2.12}, {"member": "α-cristobalite SiO₂(101) with 4.9 single silanols per nm²", "r²SCAN+rVV10": 1.9, "HSE06-D3(BJ)": 1.81, "rev-vdW-DF2": 1.9, "RPBE": 2.12, "ωB97M-V": 1.71}, {"member": "β-Si₃N₄(0001) with 6.0 NH₂ and 6.0 NH per nm²", "note": "Its own record lists a doubt. The program warned of one of its states in RPBE.", "r²SCAN+rVV10": 1.35, "HSE06-D3(BJ)": 1.09, "rev-vdW-DF2": 1.5, "RPBE": 1.79}], "agreement": {"margin": 0.03, "all methods but RPBE": {"on_each_member's_sign": {"agree": 4, "disagree": 0}, "on_each_pair's_order": {"agree": 4, "disagree": 0, "too_close_to_tell": 2}}, "all methods": {"on_each_member's_sign": {"agree": 4, "disagree": 0}, "on_each_pair's_order": {"agree": 4, "disagree": 1, "too_close_to_tell": 1}}, "HSE06-D3(BJ) against r²SCAN+rVV10": {"on_each_member's_sign": {"agree": 4, "disagree": 0}, "on_each_pair's_order": {"agree": 6, "disagree": 0}, "mean_difference": -0.202, "mean_absolute_difference_as_percent_of_the_mean_size": 12.5, "mean_absolute_difference_in_changes_between_members_as_percent_of_their_mean_size": 46.4}, "rev-vdW-DF2 against r²SCAN+rVV10": {"on_each_member's_sign": {"agree": 4, "disagree": 0}, "on_each_pair's_order": {"agree": 4, "disagree": 0, "too_close_to_tell": 2}, "mean_difference": 0.0875, "mean_absolute_difference_as_percent_of_the_mean_size": 5.4, "mean_absolute_difference_in_changes_between_members_as_percent_of_their_mean_size": 24.4}, "RPBE against r²SCAN+rVV10": {"on_each_member's_sign": {"agree": 4, "disagree": 0}, "on_each_pair's_order": {"agree": 4, "disagree": 1, "too_close_to_tell": 1}, "mean_difference": 0.235, "mean_absolute_difference_as_percent_of_the_mean_size": 14.8, "mean_absolute_difference_in_changes_between_members_as_percent_of_their_mean_size": 67.9}}}, {"quantity": "the largest rise on the whole way from the reactants to the products, any desorption included, in eV", "methods_and_checks": [{"for": ["hydroxylated monoclinic HfO₂(-111), with 2.3 terminal OH and 2.3 bridging OH per nm²", "hydroxylated α-Al₂O₃(0001), with 15.3 bridging OH per nm²"], "about": "Plane-wave PAW DFT on slabs in the DFT code, with no zero-point terms. A learned potential proposed the structures, r²SCAN+rVV10 converged them, and any other method is a single point on those. This sort of step hasn't been checked against measurements. Where 17 of our saddles' energies from the gas were set against experiments, mostly for small molecules on silicon and metals, r²SCAN+rVV10 was off by 0.38 eV on average (70% of their mean size), and too low in 16. On the same structures the error was 0.30 eV (55%) in rev-vdW-DF2, 0.28 eV (51%) in RPBE. RPBE has no dispersion term, so can put a state that dispersion binds, as it does a large adsorbed molecule, far too high. The methods' agreement is therefore also counted without it."}, {"for": ["α-cristobalite SiO₂(101) with 4.9 single silanols per nm²", "β-Si₃N₄(0001) with 6.0 NH₂ and 6.0 NH per nm²"], "about": "Plane-wave PAW DFT on slabs in the DFT code, with no zero-point terms. A learned potential proposed the structures, r²SCAN+rVV10 converged them, and any other method is a single point on those. This sort of step hasn't been checked against measurements. Where 17 of our saddles' energies from the gas were set against experiments, mostly for small molecules on silicon and metals, r²SCAN+rVV10 was off by 0.38 eV on average (70% of their mean size), and too low in 16. On the same structures the error was 0.30 eV (55%) in rev-vdW-DF2, 0.28 eV (51%) in RPBE. RPBE has no dispersion term, so can put a state that dispersion binds, as it does a large adsorbed molecule, far too high. The methods' agreement is therefore also counted without it. A value “on a cluster” is a hybrid's on the slab, corrected to the named method on a cluster that is cut from it, and so isn't independent of that hybrid's."}], "members": [{"member": "hydroxylated monoclinic HfO₂(-111), with 2.3 terminal OH and 2.3 bridging OH per nm²", "note": "Its own record lists a doubt. It counts from the gas bound at another site.", "r²SCAN+rVV10": 1.77, "HSE06-D3(BJ)": 1.57, "rev-vdW-DF2": 1.71, "RPBE": 1.85}, {"member": "hydroxylated α-Al₂O₃(0001), with 15.3 bridging OH per nm²", "note": "Its own record lists a doubt.", "r²SCAN+rVV10": 1.88, "HSE06-D3(BJ)": 1.65, "rev-vdW-DF2": 1.9, "RPBE": 2.36}, {"member": "α-cristobalite SiO₂(101) with 4.9 single silanols per nm²", "r²SCAN+rVV10": 2.23, "HSE06-D3(BJ)": 1.97, "rev-vdW-DF2": 2.21, "RPBE": 2.21, "ωB97M-V": 1.71}, {"member": "β-Si₃N₄(0001) with 6.0 NH₂ and 6.0 NH per nm²", "note": "Its own record lists a doubt.", "r²SCAN+rVV10": 1.49, "HSE06-D3(BJ)": 1.22, "rev-vdW-DF2": 1.5, "RPBE": 2.04, "ωB97M-V on a cluster": 0.92}], "agreement": {"margin": 0.03, "all methods but RPBE and ωB97M-V on a cluster": {"on_each_member's_sign": {"agree": 4, "disagree": 0}, "on_each_pair's_order": {"agree": 6, "disagree": 0}}, "all methods": {"on_each_member's_sign": {"agree": 4, "disagree": 0}, "on_each_pair's_order": {"agree": 4, "disagree": 2}}, "HSE06-D3(BJ) against r²SCAN+rVV10": {"on_each_member's_sign": {"agree": 4, "disagree": 0}, "on_each_pair's_order": {"agree": 6, "disagree": 0}, "mean_difference": -0.24, "mean_absolute_difference_as_percent_of_the_mean_size": 13.0, "mean_absolute_difference_in_changes_between_members_as_percent_of_their_mean_size": 10.3}, "rev-vdW-DF2 against r²SCAN+rVV10": {"on_each_member's_sign": {"agree": 4, "disagree": 0}, "on_each_pair's_order": {"agree": 6, "disagree": 0}, "mean_difference": -0.0125, "mean_absolute_difference_as_percent_of_the_mean_size": 1.5, "mean_absolute_difference_in_changes_between_members_as_percent_of_their_mean_size": 11.6}, "RPBE against r²SCAN+rVV10": {"on_each_member's_sign": {"agree": 4, "disagree": 0}, "on_each_pair's_order": {"agree": 4, "disagree": 2}, "mean_difference": 0.273, "mean_absolute_difference_as_percent_of_the_mean_size": 15.3, "mean_absolute_difference_in_changes_between_members_as_percent_of_their_mean_size": 90.6}}}, {"quantity": "the saddle's energy from the gas, in eV", "methods_and_checks": [{"for": ["hydroxylated monoclinic HfO₂(-111), with 2.3 terminal OH and 2.3 bridging OH per nm²", "hydroxylated α-Al₂O₃(0001), with 15.3 bridging OH per nm²"], "about": "Plane-wave PAW DFT on slabs in the DFT code, with no zero-point terms. A learned potential proposed the structures, r²SCAN+rVV10 converged them, and any other method is a single point on those. This sort of step hasn't been checked against measurements. Where 17 of our saddles' energies from the gas were set against experiments, mostly for small molecules on silicon and metals, r²SCAN+rVV10 was off by 0.38 eV on average (70% of their mean size), and too low in 16. On the same structures the error was 0.30 eV (55%) in rev-vdW-DF2, 0.28 eV (51%) in RPBE. RPBE has no dispersion term, so can put a state that dispersion binds, as it does a large adsorbed molecule, far too high. The methods' agreement is therefore also counted without it."}, {"for": ["α-cristobalite SiO₂(101) with 4.9 single silanols per nm²", "β-Si₃N₄(0001) with 6.0 NH₂ and 6.0 NH per nm²"], "about": "Plane-wave PAW DFT on slabs in the DFT code, with no zero-point terms. A learned potential proposed the structures, r²SCAN+rVV10 converged them, and any other method is a single point on those. This sort of step hasn't been checked against measurements. Where 17 of our saddles' energies from the gas were set against experiments, mostly for small molecules on silicon and metals, r²SCAN+rVV10 was off by 0.38 eV on average (70% of their mean size), and too low in 16. On the same structures the error was 0.30 eV (55%) in rev-vdW-DF2, 0.28 eV (51%) in RPBE. RPBE has no dispersion term, so can put a state that dispersion binds, as it does a large adsorbed molecule, far too high. The methods' agreement is therefore also counted without it. A value “on a cluster” is a hybrid's on the slab, corrected to the named method on a cluster that is cut from it, and so isn't independent of that hybrid's."}], "members": [{"member": "hydroxylated monoclinic HfO₂(-111), with 2.3 terminal OH and 2.3 bridging OH per nm²", "note": "Its own record lists a doubt. The program warned of one of its states in RPBE.", "r²SCAN+rVV10": 0.33, "HSE06-D3(BJ)": 0.23, "rev-vdW-DF2": 0.75, "RPBE": 1.85}, {"member": "hydroxylated α-Al₂O₃(0001), with 15.3 bridging OH per nm²", "note": "Its own record lists a doubt.", "r²SCAN+rVV10": 1.01, "HSE06-D3(BJ)": 0.6, "rev-vdW-DF2": 1.2, "RPBE": 2.36}, {"member": "α-cristobalite SiO₂(101) with 4.9 single silanols per nm²", "r²SCAN+rVV10": 1.12, "HSE06-D3(BJ)": 1.01, "rev-vdW-DF2": 1.21, "RPBE": 2.16, "ωB97M-V": 0.97}, {"member": "β-Si₃N₄(0001) with 6.0 NH₂ and 6.0 NH per nm²", "note": "Its own record lists a doubt. The program warned of one of its states in RPBE.", "r²SCAN+rVV10": 0.78, "HSE06-D3(BJ)": 0.51, "rev-vdW-DF2": 1.03, "RPBE": 2.04}], "agreement": {"margin": 0.03, "all methods but RPBE": {"on_each_member's_sign": {"agree": 4, "disagree": 0}, "on_each_pair's_order": {"agree": 5, "disagree": 0, "too_close_to_tell": 1}}, "all methods": {"on_each_member's_sign": {"agree": 4, "disagree": 0}, "on_each_pair's_order": {"agree": 5, "disagree": 1}}, "HSE06-D3(BJ) against r²SCAN+rVV10": {"on_each_member's_sign": {"agree": 4, "disagree": 0}, "on_each_pair's_order": {"agree": 6, "disagree": 0}, "mean_difference": -0.223, "mean_absolute_difference_as_percent_of_the_mean_size": 27.5, "mean_absolute_difference_in_changes_between_members_as_percent_of_their_mean_size": 41.9}, "rev-vdW-DF2 against r²SCAN+rVV10": {"on_each_member's_sign": {"agree": 4, "disagree": 0}, "on_each_pair's_order": {"agree": 5, "disagree": 0, "too_close_to_tell": 1}, "mean_difference": 0.237, "mean_absolute_difference_as_percent_of_the_mean_size": 29.3, "mean_absolute_difference_in_changes_between_members_as_percent_of_their_mean_size": 40.4}, "RPBE against r²SCAN+rVV10": {"on_each_member's_sign": {"agree": 4, "disagree": 0}, "on_each_pair's_order": {"agree": 5, "disagree": 1}, "mean_difference": 1.29, "mean_absolute_difference_as_percent_of_the_mean_size": 159.6, "mean_absolute_difference_in_changes_between_members_as_percent_of_their_mean_size": 58.8}}}, {"quantity": "the adsorption energy, in eV", "methods_and_checks": [{"for": ["hydroxylated monoclinic HfO₂(-111), with 2.3 terminal OH and 2.3 bridging OH per nm²", "hydroxylated α-Al₂O₃(0001), with 15.3 bridging OH per nm²"], "about": "Plane-wave PAW DFT on slabs in the DFT code, with no zero-point terms. A learned potential proposed the structures, r²SCAN+rVV10 converged them, and any other method is a single point on those. This sort of step hasn't been checked against measurements. Where 17 of our saddles' energies from the gas were set against experiments, mostly for small molecules on silicon and metals, r²SCAN+rVV10 was off by 0.38 eV on average (70% of their mean size), and too low in 16. On the same structures the error was 0.30 eV (55%) in rev-vdW-DF2, 0.28 eV (51%) in RPBE. RPBE has no dispersion term, so can put a state that dispersion binds, as it does a large adsorbed molecule, far too high. The methods' agreement is therefore also counted without it."}, {"for": ["α-cristobalite SiO₂(101) with 4.9 single silanols per nm²", "β-Si₃N₄(0001) with 6.0 NH₂ and 6.0 NH per nm²"], "about": "Plane-wave PAW DFT on slabs in the DFT code, with no zero-point terms. A learned potential proposed the structures, r²SCAN+rVV10 converged them, and any other method is a single point on those. This sort of step hasn't been checked against measurements. Where 17 of our saddles' energies from the gas were set against experiments, mostly for small molecules on silicon and metals, r²SCAN+rVV10 was off by 0.38 eV on average (70% of their mean size), and too low in 16. On the same structures the error was 0.30 eV (55%) in rev-vdW-DF2, 0.28 eV (51%) in RPBE. RPBE has no dispersion term, so can put a state that dispersion binds, as it does a large adsorbed molecule, far too high. The methods' agreement is therefore also counted without it. A value “on a cluster” is a hybrid's on the slab, corrected to the named method on a cluster that is cut from it, and so isn't independent of that hybrid's."}], "members": [{"member": "hydroxylated monoclinic HfO₂(-111), with 2.3 terminal OH and 2.3 bridging OH per nm²", "note": "Its own record lists a doubt.", "r²SCAN+rVV10": -1.06, "HSE06-D3(BJ)": -1.06, "rev-vdW-DF2": -0.77, "RPBE": 0.47}, {"member": "hydroxylated α-Al₂O₃(0001), with 15.3 bridging OH per nm²", "note": "Its own record lists a doubt.", "r²SCAN+rVV10": -0.82, "HSE06-D3(BJ)": -0.87, "rev-vdW-DF2": -0.7, "RPBE": 0.24}, {"member": "α-cristobalite SiO₂(101) with 4.9 single silanols per nm²", "r²SCAN+rVV10": -0.78, "HSE06-D3(BJ)": -0.81, "rev-vdW-DF2": -0.69, "RPBE": 0.04, "ωB97M-V": -0.74}, {"member": "β-Si₃N₄(0001) with 6.0 NH₂ and 6.0 NH per nm²", "note": "Its own record lists a doubt.", "r²SCAN+rVV10": -0.57, "HSE06-D3(BJ)": -0.58, "rev-vdW-DF2": -0.47, "RPBE": 0.25, "ωB97M-V on a cluster": -0.57}], "agreement": {"margin": 0.03, "all methods but RPBE and ωB97M-V on a cluster": {"on_each_member's_sign": {"agree": 4, "disagree": 0}, "on_each_pair's_order": {"agree": 5, "disagree": 0, "too_close_to_tell": 1}}, "all methods": {"on_each_member's_sign": {"agree": 0, "disagree": 4}, "on_each_pair's_order": {"agree": 1, "disagree": 4, "too_close_to_tell": 1}}, "HSE06-D3(BJ) against r²SCAN+rVV10": {"on_each_member's_sign": {"agree": 4, "disagree": 0}, "on_each_pair's_order": {"agree": 6, "disagree": 0}, "mean_difference": -0.0225, "mean_absolute_difference_as_percent_of_the_mean_size": 2.8, "mean_absolute_difference_in_changes_between_members_as_percent_of_their_mean_size": 11.3}, "rev-vdW-DF2 against r²SCAN+rVV10": {"on_each_member's_sign": {"agree": 4, "disagree": 0}, "on_each_pair's_order": {"agree": 5, "disagree": 0, "too_close_to_tell": 1}, "mean_difference": 0.15, "mean_absolute_difference_as_percent_of_the_mean_size": 18.6, "mean_absolute_difference_in_changes_between_members_as_percent_of_their_mean_size": 41.1}, "RPBE against r²SCAN+rVV10": {"on_each_member's_sign": {"agree": 0, "disagree": 4}, "on_each_pair's_order": {"agree": 1, "disagree": 4, "too_close_to_tell": 1}, "mean_difference": 1.06, "mean_absolute_difference_as_percent_of_the_mean_size": 131.0, "mean_absolute_difference_in_changes_between_members_as_percent_of_their_mean_size": 157.0}}}, {"quantity": "the reaction energy, in eV", "methods_and_checks": [{"for": ["hydroxylated monoclinic HfO₂(-111), with 2.3 terminal OH and 2.3 bridging OH per nm²", "hydroxylated α-Al₂O₃(0001), with 15.3 bridging OH per nm²"], "about": "Plane-wave PAW DFT on slabs in the DFT code, with no zero-point terms. A learned potential proposed the structures, r²SCAN+rVV10 converged them, and any other method is a single point on those. This sort of step hasn't been checked against measurements. Where 17 of our saddles' energies from the gas were set against experiments, mostly for small molecules on silicon and metals, r²SCAN+rVV10 was off by 0.38 eV on average (70% of their mean size), and too low in 16. On the same structures the error was 0.30 eV (55%) in rev-vdW-DF2, 0.28 eV (51%) in RPBE. RPBE has no dispersion term, so can put a state that dispersion binds, as it does a large adsorbed molecule, far too high. The methods' agreement is therefore also counted without it."}, {"for": ["α-cristobalite SiO₂(101) with 4.9 single silanols per nm²", "β-Si₃N₄(0001) with 6.0 NH₂ and 6.0 NH per nm²"], "about": "Plane-wave PAW DFT on slabs in the DFT code, with no zero-point terms. A learned potential proposed the structures, r²SCAN+rVV10 converged them, and any other method is a single point on those. This sort of step hasn't been checked against measurements. Where 17 of our saddles' energies from the gas were set against experiments, mostly for small molecules on silicon and metals, r²SCAN+rVV10 was off by 0.38 eV on average (70% of their mean size), and too low in 16. On the same structures the error was 0.30 eV (55%) in rev-vdW-DF2, 0.28 eV (51%) in RPBE. RPBE has no dispersion term, so can put a state that dispersion binds, as it does a large adsorbed molecule, far too high. The methods' agreement is therefore also counted without it. A value “on a cluster” is a hybrid's on the slab, corrected to the named method on a cluster that is cut from it, and so isn't independent of that hybrid's."}], "members": [{"member": "hydroxylated monoclinic HfO₂(-111), with 2.3 terminal OH and 2.3 bridging OH per nm²", "note": "Its own record lists a doubt. In RPBE another of its products lies lower.", "r²SCAN+rVV10": 0.49, "HSE06-D3(BJ)": 0.32, "rev-vdW-DF2": 0.75, "RPBE": 1.79}, {"member": "hydroxylated α-Al₂O₃(0001), with 15.3 bridging OH per nm²", "note": "Its own record lists a doubt.", "r²SCAN+rVV10": 1.06, "HSE06-D3(BJ)": 0.77, "rev-vdW-DF2": 1.16, "RPBE": 2.09}, {"member": "α-cristobalite SiO₂(101) with 4.9 single silanols per nm²", "r²SCAN+rVV10": 1.36, "HSE06-D3(BJ)": 1.1, "rev-vdW-DF2": 1.44, "RPBE": 2.16, "ωB97M-V": 0.83}, {"member": "β-Si₃N₄(0001) with 6.0 NH₂ and 6.0 NH per nm²", "note": "Its own record lists a doubt.", "r²SCAN+rVV10": 0.92, "HSE06-D3(BJ)": 0.64, "rev-vdW-DF2": 0.98, "RPBE": 1.75, "ωB97M-V on a cluster": 0.35}], "agreement": {"margin": 0.03, "all methods but RPBE and ωB97M-V on a cluster": {"on_each_member's_sign": {"agree": 4, "disagree": 0}, "on_each_pair's_order": {"agree": 6, "disagree": 0}}, "all methods": {"on_each_member's_sign": {"agree": 4, "disagree": 0}, "on_each_pair's_order": {"agree": 5, "disagree": 1}}, "HSE06-D3(BJ) against r²SCAN+rVV10": {"on_each_member's_sign": {"agree": 4, "disagree": 0}, "on_each_pair's_order": {"agree": 6, "disagree": 0}, "mean_difference": -0.25, "mean_absolute_difference_as_percent_of_the_mean_size": 26.1, "mean_absolute_difference_in_changes_between_members_as_percent_of_their_mean_size": 13.8}, "rev-vdW-DF2 against r²SCAN+rVV10": {"on_each_member's_sign": {"agree": 4, "disagree": 0}, "on_each_pair's_order": {"agree": 6, "disagree": 0}, "mean_difference": 0.125, "mean_absolute_difference_as_percent_of_the_mean_size": 13.1, "mean_absolute_difference_in_changes_between_members_as_percent_of_their_mean_size": 22.5}, "RPBE against r²SCAN+rVV10": {"on_each_member's_sign": {"agree": 4, "disagree": 0}, "on_each_pair's_order": {"agree": 5, "disagree": 1}, "mean_difference": 0.99, "mean_absolute_difference_as_percent_of_the_mean_size": 103.4, "mean_absolute_difference_in_changes_between_members_as_percent_of_their_mean_size": 61.8}}}]}